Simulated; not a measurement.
{"formula": "MgIn2SnO6", "space_group": "R3", "property": "lattice thermal conductivity", "of": {"temperature_K": 300}, "method": {"name": "the phonons' Boltzmann equation with three-phonon, four-phonon and isotope scattering, and wave-like tunnelling between branches, on forces from r²SCAN", "program": "The DFT code, phono3py 4.13 and FourPhonon 1.3, with our own scripts for the force constants", "known_error": "In our test of r²SCAN near 300 K on 44 crystals that are bonded in three dimensions, it lay typically 13% above single crystals' measured values and 50% above polycrystals', and one in ten was off by a factor of 2."}, "notes": ["The conductivity is a mean over directions, for the perfect lattice as it is at 0 K, whether or not that survives to this temperature.", "The force constants were fitted to the forces in 142 randomly displaced supercells, with Born charges found by perturbation theory with r²SCAN.", "The strongest bonds set the cubic forces' share, which says little of a loosely held atom.", "The carriers' medians are weighted by the heat that each mode carries, and that of the free path needn't be the product of the other two. These medians follow whichever modes still carry the heat, so more scattering can raise them.", "Branches are counted from the lowest at each wavevector.", "The phonons' mesh has 1,089 wavevectors, and a listed mode's share of the heat is that of all its equivalent wavevectors together. The modes nearest Γ also stand for the longer waves that the mesh misses, so their shares, and those of the lowest frequencies, depend on the mesh.", "Tunnelling between branches is in the conductivity, and is left out of the shares of the heat and of the medians.", "The crystal is taken as perfectly ordered, and any mixing of its elements on one kind of site, as in a solid solution, would usually lower the conductivity, and greatly if their masses differ widely.", "An element's sites are numbered in the order in which the structure lists them.", "Wavevectors q are in the reciprocal axes of the conventional cell.", "The values leave out spin–orbit coupling.", "The remaining notes are on the crystal's structure and ground state.", "The gap in r²SCAN is typically 20 to 30% too narrow, by our tests."], "values": {"conductivity_W_per_m_K": 11, "conductivity_by_axis_W_per_m_K": {"a": 11, "b": 11, "c": 11}, "isotopically_pure_conductivity_W_per_m_K": 11, "conductivity_in_100_nm_grains_W_per_m_K": 5.3, "conductivity_by_axis_within_one_100_nm_grain_W_per_m_K": {"a": 5.4, "b": 5.4, "c": 5.2}, "frequency_below_which_heat_is_carried_in_100_nm_grains_cm-1": {"50%": 81, "90%": 163}, "percent_of_heat_by_the_lowest_three_branches_in_100_nm_grains": 83, "lattice_thermal_diffusivity_mm2_per_s": 4.1, "isochoric_heat_capacity_MJ_per_m3_K": 2.68, "heat_carriers": {"median_free_path_nm": 120, "median_speed_km_per_s": 3.3, "median_lifetime_ps": 28, "percent_of_heat_capacity_that_carries_half_the_heat": 0.43}, "frequency_below_which_heat_is_carried_cm-1": {"50%": 61, "90%": 112}, "percent_of_heat_by_frequency_cm-1": {"0 to 40": 21, "40 to 60": 27, "60 to 80": 21, "80 to 100": 17, "100 to 120": 6, "120 to 140": 2, "140 to 160": 2, "160 to 180": 0, "over 180": 5}, "percent_of_heat_by_branch": {"1": 21, "2": 38, "3": 32, "4": 1, "5": 2, "6": 1, "7 to 30": 5}, "modes_that_carry_the_most_heat": [{"branch": 3, "at": "q = (1/11, 0, 0)", "equivalent_wavevectors": 6, "frequency_cm-1": 43, "speed_km_per_s": 6.6, "lifetime_ps": 71, "percent_of_heat": 8.6}, {"branch": 2, "at": "q = (1/11, 0, 0)", "equivalent_wavevectors": 6, "frequency_cm-1": 23, "speed_km_per_s": 3.5, "lifetime_ps": 160, "percent_of_heat": 5.5}, {"branch": 2, "at": "q = (1/11, 0, 1/3)", "equivalent_wavevectors": 6, "frequency_cm-1": 36, "speed_km_per_s": 3.4, "lifetime_ps": 150, "percent_of_heat": 5.0}, {"branch": 3, "at": "q = (0, 0, 1/3)", "equivalent_wavevectors": 2, "frequency_cm-1": 47, "speed_km_per_s": 5.8, "lifetime_ps": 110, "percent_of_heat": 4.8}, {"branch": 1, "at": "q = (0, 1/11, 1/3)", "equivalent_wavevectors": 6, "frequency_cm-1": 35, "speed_km_per_s": 3.4, "lifetime_ps": 91, "percent_of_heat": 3.0}, {"branch": 3, "at": "q = (1/11, 0, 1/3)", "equivalent_wavevectors": 6, "frequency_cm-1": 63, "speed_km_per_s": 5.9, "lifetime_ps": 28, "percent_of_heat": 2.8}, {"branch": 3, "at": "q = (1/11, 1/11, 0)", "equivalent_wavevectors": 6, "frequency_cm-1": 74, "speed_km_per_s": 6.2, "lifetime_ps": 30, "percent_of_heat": 2.6}, {"branch": 2, "at": "q = (0, 1/11, 1/3)", "equivalent_wavevectors": 6, "frequency_cm-1": 37, "speed_km_per_s": 3.5, "lifetime_ps": 61, "percent_of_heat": 2.2}], "heat_capacity_weighted_anharmonic_linewidth_percent_of_frequency": 1.5, "cubic_forces_at_classical_thermal_displacements_percent_of_harmonic": 16, "four_phonon_percent_of_heat_carrying_phonons_scattering": 4, "tunnelling_percent_of_conductivity": 2}, "structure": {"cell": {"a": 5.382, "c": 14.298}, "sites": [["Mg", "3a", 0, 0, 0], ["In", "3a", 0, 0, 0.2148], ["In", "3a", 0, 0, 0.7151], ["Sn", "3a", 0, 0, 0.5041], ["O", "9b", 0.0169, 0.7134, 0.6021], ["O", "9b", 0.0214, 0.3772, 0.7702]], "relaxed_in": "r²SCAN", "starting_structure": "a calculated one from the Alexandria database"}, "ground_state": {"method": "r²SCAN", "program": "dft", "energy_above_hull_meV_per_atom": 19, "magnetic_order": "none"}, "notes_on_the_results": {"notes": ["The conductivity would be 4% higher without four-phonon scattering, and unchanged in the relaxation-time approximation.", "Our own correction for the longest sound waves, which phono3py's mesh samples poorly, gives 16% of the conductivity.", "The grains' walls are taken to scatter every phonon. The conductivity in grains includes 0.24 W/(m K) of tunnelling, which was calculated again with the walls' scattering added to the modes' widths. The values by axis within one grain include tunnelling.", "By the fitted force constants, the lowest optical mode at Γ is 139 cm⁻¹, moving the atoms mostly along c, with 74% of its kinetic energy on In (62% on In1 and 13% on In2) and 21% on Sn; and the lowest mode of the waves that double the cell, at q = (1/2, 0, 1/2), is 95 cm⁻¹, with 51% of its kinetic energy on In (37% on In2 and 13% on In1), 37% on Sn and 12% on O. A mode can be low because its atoms are heavy, so these shares needn't show which atom is held most loosely.", "A separate calculation of its harmonic spectrum, by frozen waves, found no imaginary mode at its own wavevectors."]}, "run_times": {"this_property": ["Drawing of randomly displaced supercells: 2 s on 4 vCPUs (AMD EPYC).", "r²SCAN single point, 144 runs: from 8 s (30 atoms, 9 k-points) to 28 s (40 atoms, 12 k-points) on 4 vCPUs (AMD EPYC), summing to 41 min.", "r²SCAN single point, 2 runs (50 atoms, 12 k-points): 8 s each on 16 vCPUs (AMD EPYC).", "r²SCAN DFPT permittivity and Born charges with their ground state (10 atoms, 5×5×5 k-mesh, further k-points of its own for the field's response): 10 s on 16 vCPUs (AMD EPYC).", "phono3py and FourPhonon, phonon Boltzmann transport with three-phonon scattering and randomly sampled four-phonon processes, after a fit of force constants to given forces (10 atoms, 1,089 three-phonon q-points): 5.8 min on 16 vCPUs (AMD EPYC).", "Together these used 4.4 vCPU-hours."]}}